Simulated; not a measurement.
{"formula": "Cr5Al8", "space_group": "R3m", "property": "surface energy and work function", "of": {"face": "(1 0 -1 1)", "terminations": ["Al, with 2 Al at 0.40 Å beneath it as cut", "Al, with 2 Cr at 0.09 Å beneath it as cut"]}, "method": {"name": "r²SCAN on a slab", "program": "dft", "known_error": "In our r²SCAN tests on four faces of Fe and Ni, work functions were 0.25 to 1.0 eV too low, and Fe's mean surface energy matched measurement; other magnets' are untested."}, "notes": ["The surface stress is rough: in our test on one face of a metal, it went from 0.8 to 1.9 N/m with the mesh and the thickness.", "The moments are sizes, for each element's outermost atoms, however deep those lie. Each is within a sphere whose radius is about 0.4 of its atom's shortest bond, so a change in that bond at the face changes the value by that alone.", "The cut breaks 25.1 Al–Al (2.69 to 3.14 Å) and 21.8 Cr–Al (2.61 to 2.90 Å) bonds per nm², for the two new faces together.", "The slab's two sides differ, so its energy and stress are their means, and any pair of numbers is in the order of the terminations.", "The slab is bare and stoichiometric. A learned potential (PET-OMat) chose its cut and starting positions, from which r²SCAN relaxed it, with its middle held. A reconstruction may have been missed, and no other thickness was tried.", "The remaining notes are on the crystal's structure and ground state.", "r²SCAN puts the magnetic metals Cr, Fe and Co too low in energy beside many of their compounds, so one that has been made can seem unstable, most of all where that element is among its competing phases.", "r²SCAN can give a metal moments that are too large, or that the real one lacks, and can choose the wrong order.", "r²SCAN's large moments on Cr made several metals' volumes over 5% too large in our tests."], "caution": "Some of these results are doubtful; see the notes after them.", "values": {"mean_surface_energy_J_per_m2": 1.45, "work_function_eV": [4.31, 4.34], "mean_tensile_surface_stress_averaged_over_directions_N_per_m": 1.2, "outer_atoms_move_out_from_slab_middle_A": [{"Al": -0.25}, {"Al": 0.02}], "moment_within_spheres_of_topmost_atoms_μB": [{"Cr": 3.01}, {"Cr": 3.25}], "their_moment_within_spheres_in_the_crystal_μB": [{"Cr": 2.71}, {"Cr": 2.86}]}, "structure": {"cell": {"a": 13, "c": 7.945}, "sites": [["Cr", "3a", 0, 0, 0], ["Cr", "9b", 0.074, 0.926, 0.7441], ["Cr", "9b", 0.1172, 0.8828, 0.0646], ["Cr", "9b", 0.2186, 0.7814, 0.5845], ["Al", "3a", 0, 0, 0.4977], ["Al", "9b", 0.1169, 0.8831, 0.4292], ["Al", "9b", 0.2157, 0.7843, 0.244], ["Al", "9b", 0.2527, 0.7473, 0.9033], ["Al", "18c", 0.0074, 0.3786, 0.4702]], "relaxed_in": "r²SCAN", "starting_structure": "a measured one from the Crystallography Open Database", "slab": {"atoms": 52, "thickness_A": 13.0, "surface_cell": {"a": 7.96, "b": 7.96, "gamma": 109.5}}}, "ground_state": {"method": "r²SCAN", "program": "dft", "energy_above_hull_meV_per_atom": 165, "magnetic_order": "ferrimagnetic"}, "notes_on_the_results": {"notes": ["The slab was started in the crystal's magnetic order, and no other was tried, but the spins of some Cr atoms near a face turned over.", "Another cut of this face gives 1.36 J/m², as the mean of its two sides."]}, "run_times": {"this_property": ["The learned potential PET-OMat, first guess at the structure, which DFT may not use (26 atoms): 9 s on 4 vCPUs (AMD EPYC).", "The learned potential PET-OMat, screening and relaxations of candidate slabs, 4 runs: from 74 s (at most 96 atoms, 1 face) to 3.0 min (at most 193 atoms, 6 faces) on 16 vCPUs (AMD EPYC), summing to 8.3 min.", "r²SCAN relaxation in a fixed cell, 4 runs (spin-polarised, cell with vacuum): from 27 min (52 atoms, 25 k-points, 7 steps) to 39 min (52 atoms, 25 k-points, 10 steps) on 16 vCPUs (AMD EPYC), summing to 2.4 h.", "r²SCAN relaxation in a fixed cell (52 atoms, 25 k-points, spin-polarised, cell with vacuum, 8 steps): 51 min on 32 vCPUs (AMD EPYC).", "r²SCAN single point, 8 runs (spin-polarised): from 2.9 min (26 atoms, 540 k-points) to 18 min (78 atoms, 36 k-points, cell with vacuum) on 16 vCPUs, summing to 78 min.", "r²SCAN relaxation in a fixed cell, with its SCF unconverged (52 atoms, 25 k-points, spin-polarised, cell with vacuum): 25 min on 16 vCPUs (Intel Xeon).", "Together these used 95 vCPU-hours.", "These runs were for 5 cuts of its faces together."]}}